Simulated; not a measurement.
{"film": "amorphous In–Ga–Zn oxide (In:Ga:Zn = 1:1:4)", "defect": "one H in an oxygen vacancy", "method": "Plane-wave PAW DFT in VASP 6.6.1, with the potentials In_d, Ga_d_GW, Zn, O and H, at 450 eV, in a periodic amorphous cell of about 72 metal atoms, made self-consistent at the one k-point (¼, ¼, ¼). Each run begins with a rough one in PBEsol, which in a charged cell gives a BRMIX warning, as it starts from neutral atoms. Every run is a single point at a structure that r²SCAN relaxed in our DFT code, in a cell that a learned potential had quenched. A defect's structure is a minimum from a search about one site. It needn't be the lowest there, nor its charge the stable one. The cell has one defect for about 100 O, and a uniform background cancels any charge. Its O are matched to the perfect film's by the least movement, which also names any vacant site, and a distance from the defect is from the nearest of that site and its H. r²SCAN and LAK are meta-GGAs, and HSE06 is a screened hybrid. A quadrupole coupling, as NMR sees it, is C_Q = eQV_zz/h, where V_zz is the largest principal value in size of the electric field gradient at the nucleus, with the atoms at rest and no spin. η is that tensor's asymmetry, from 0 to 1, and near 1 the sign of C_Q means little. Q is 2.85783 for ²H, −25.58 for ¹⁷O, 772 for ¹¹⁵In, 107 for ⁷¹Ga and 122 for ⁶⁷Zn, in mb (Pyykkö, Mol. Phys. 116, 1328, 2018), the last good to 8%. The cores are frozen, so their polarisation is left out. The atoms described are any H, any hydroxyl's O, the nearest metal to any H on metal and, where electrons are trapped, the nearby metal or pair of metals whose spheres gain most s electrons in r²SCAN. Beside an H, those must also match the metals that hold the electrons in our DFT code. If that leaves no O or no metal, the most changed one is added, which is that within 4 Å whose 1s level the defect moves most, up or down. In, Ga and Zn count as bonded to O within 2.65, 2.35 and 2.5 Å, and to H within 2.45, 2.2 and 2.25, and H to O within 1.3.", "film's_making": "The film is modelled by 6 cubic, periodic and stoichiometric cells of 156 atoms, with no surface and no hydrogen of their own. A learned potential cooled each from a melt, at 10 K/ps from 1,900 to 700 K, at no pressure. 2 more of this film's cells were dropped for beginning to crystallise. r²SCAN relaxed the cells to zero pressure, though a cube keeps a shear stress of about 1 GPa, and aged them: it put a vacancy (neutral, and +2) or a proton at each O, or a hydride beside each metal atom, relaxed, undid that and relaxed again, and kept any form that was over 0.04 eV lower with no O–O or metal–metal bond. A wider search can still find lower ones. A sputtered or ALD film isn't made so, and its structure may differ.", "known_errors": "Against PySCF's r²SCAN with all electrons in 11 small molecules, the gradients at In, Ga and Zn were on average 10 to 12% too small with the usual potentials, and 2 to 4% with semicore ones, which free the next s and p shells. With either they were about 4% too small at O, and 3% too large at H. In four cells of amorphous InGaZnO₄, semicore potentials raised In's by 10%, Ga's by 9% and Zn's by 4%. No value here is corrected for that. In five defects' cells with the usual potentials, a cutoff of 600 eV or four k-points moved an element's in r²SCAN by under 1% on average. No larger cell was tried, and no second code has repeated a film.", "lab_check": "Against seven measured couplings of Zn, Ga and O in crystalline oxides and hydroxides, r²SCAN's median miss was 20%, which misses our bar of 15%, LAK's 20% and HSE06's 18%. r²SCAN's were 20 to 26% too small at three Ga, 43% at the one Zn, and up to 17% too large at three O. With semicore potentials, which we tried afterwards, its median miss was 18%. We found none at In or H, or in a film.", "series": "Quadrupole couplings: single H atoms in oxygen vacancies in amorphous In–Ga–Zn oxide (In:Ga:Zn = 1:1:4)", "cell": {"name": "cell 1, site 83", "atoms_with_no_defect": "In12 Ga12 Zn48 O84", "side_Å": 12.49, "film's_density_g/cm³": 5.7}, "charge": "+1", "hydrogen_is": "H on metal", "metals_about_the_vacant_site_in_the_perfect_film": "Ga2Zn", "atoms_within_4_Å_of_the_defect_or_described_below,_by_their_numbers_in_this_cell,_xyz_in_Å": "the vacant site: -0.06 -0.09 -0.05; H 155: 0.00 0.00 0.00; Ga 17: 1.26 0.72 -1.14; Ga 21: -0.38 0.65 1.71; Zn 40: -1.06 -1.60 -0.59; O 129: -2.65 -0.25 -0.88; O 131: 0.36 -2.62 0.92; O 127: 0.22 1.86 -2.13; O 83: 2.22 1.82 -0.05; O 93: 0.79 -0.23 2.79; O 110: -0.05 2.40 1.68; O 124: -2.14 0.19 2.00; O 78: 2.36 -0.53 -1.81; Ga 18: 1.55 -1.78 2.09; O 88: -0.43 -2.38 -2.22; O 153: 2.89 -0.97 1.09; Ga 23: -3.01 1.56 -0.71; Zn 32: 3.17 0.88 1.45; O 98: -2.54 -2.77 0.10; Zn 26: 1.47 -1.96 -2.82; Zn 65: -3.47 -1.27 1.01; Zn 71: 1.62 3.34 1.00; Zn 53: -0.79 1.07 -3.65", "nuclei": [{"nucleus": "²H of atom 155", "is": "an H on metal", "neighbours_(and_how_many_O_each_metal_has)": "Ga at 1.84 Å (3 O), Ga at 1.87 Å (3 O), Zn at 2.01 Å (4 O); nearest O at 2.80 and 2.80 Å", "C_Q_MHz": {"r²SCAN": -0.036, "LAK": -0.037, "HSE06": -0.039}, "η": {"r²SCAN": 0.79, "LAK": 0.8, "HSE06": 0.8}}, {"nucleus": "¹⁷O of atom 131", "is": "the most changed O within 4 Å", "neighbours_(and_how_many_O_each_metal_has)": "Ga at 1.87 Å (4 O), Zn at 2.02 Å (4 O), Zn at 2.08 Å (4 O), Zn at 2.31 Å (4 O)", "from_the_defect_Å": 2.75, "in_the_perfect_film": "Ga at 1.82 Å (4 O), Zn at 1.96 Å (4 O), Zn at 1.98 Å (4 O)", "moved_from_there_Å": 0.34, "in_the_perfect_film_in_r²SCAN": {"C_Q_MHz": 4.71, "η": 0.92}, "C_Q_MHz": {"r²SCAN": -3.52, "LAK": -3.32, "HSE06": -3.67}, "η": {"r²SCAN": 0.62, "LAK": 0.61, "HSE06": 0.62}}, {"nucleus": "⁷¹Ga of atom 17", "is": "the nearest metal to an H on metal", "neighbours": "O at 1.79, 1.82 and 1.83 Å; H at 1.84 Å; nearest metal In at 3.15 Å", "from_the_defect_Å": 1.84, "in_the_perfect_film": "O at 1.82, 1.85, 1.85 and 1.86 Å; nearest metal Zn at 3.11 Å", "moved_from_there_Å": 0.05, "in_the_perfect_film_in_r²SCAN": {"C_Q_MHz": -12.0, "η": 0.33}, "C_Q_MHz": {"r²SCAN": 30.9, "LAK": 31.1, "HSE06": 32.7}, "η": {"r²SCAN": 0.63, "LAK": 0.62, "HSE06": 0.62}}], "other_atoms_within_4_Å": {"columns": "the atom (and its neighbours), its distance from the defect in Å, C_Q in MHz in the perfect film in r²SCAN, the same here in r²SCAN, LAK and HSE06, and η here in r²SCAN", "rows": ["Ga 21 (3 O and 1 H, was 4 O) 1.87 -8.0 33.7 33.9 35.6 0.27", "Zn 40 (4 O and 1 H, was 4 O) 1.89 27.0 -15.5 -15.8 -16.1 0.42", "O 129 (Ga2Zn2) 2.72 3.55 3.95 3.77 4.11 0.13", "O 127 (InGaZn) 2.84 5.38 5.34 4.99 5.58 0.24", "O 83 (GaZn3) 2.87 -2.42 -3.01 -2.86 -3.15 0.14", "O 93 (Ga2Zn) 2.91 4.35 4.72 4.48 4.89 0.55", "O 110 (GaZn2) 2.93 3.85 -4.10 -3.85 -4.32 0.99", "O 124 (GaZn3) 2.93 -2.45 -3.14 -2.98 -3.31 0.26", "O 78 (InGaZn) 3.02 -3.45 -4.26 -4.04 -4.46 0.33", "Ga 18 (4 O) 3.16 -9.2 -8.0 -8.1 -8.4 0.41", "O 88 (Zn4) 3.18 -2.15 -2.89 -2.80 -2.96 0.39", "O 153 (InGaZn) 3.23 5.41 5.39 5.06 5.57 0.10", "Ga 23 (4 O) 3.44 32.8 30.2 30.1 31.3 0.18", "Zn 32 (4 O) 3.59 -17.9 -18.1 -18.4 -18.9 0.26", "O 98 (Zn4) 3.65 -2.54 2.78 -2.71 2.81 0.98", "Zn 26 (5 O) 3.67 6.0 -3.5 -3.6 -3.4 0.21", "Zn 65 (5 O) 3.76 13.5 14.8 15.2 15.2 0.32", "Zn 71 (5 O) 3.85 -30.4 -29.9 -30.3 -31.0 0.90", "Zn 53 (4 O) 3.85 18.8 17.6 18.0 17.8 0.37"]}, "run_times": ["r²SCAN ground state, with core levels and field gradients, in VASP, 2 runs (156 atoms): 739 to 934 s each on 16 vCPUs (AMD EPYC, Intel Xeon).", "LAK ground state, with core levels and field gradients, in VASP (156 atoms): 591 s on 16 vCPUs (Intel Xeon).", "HSE06 ground state, with core levels and field gradients, in VASP (156 atoms): 3,173 s on 16 vCPUs (AMD EPYC)."]}